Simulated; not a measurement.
{"formula": "Ba3Lu2O7", "space_group": "I4/mmm", "property": "orbital make-up of the electronic states", "method": {"name": "r²SCAN, with Löwdin's projections of the states", "program": "our DFT code", "known_error": "In our tests on 61 crystals, our DFT code and VASP agreed within 0.05 eV on a centre and 1 point on a share nine times in ten, but another choice of orbitals often changes a share by 10 to 60% of itself, and typically moves a centre by 0.1 eV, or by 0.3 for an early metal's d and 0.7 for a metal's p."}, "notes": ["Our DFT code projects the states on free atoms' orbitals, made orthogonal by Löwdin's method, and our own script averages over energy, so counts and shares are approximate.", "A shell's centre is the mean energy of the middle 80% of its filled states, over all its element's atoms, and its marks are the means around their 10% and 90% points. Its count includes its share of the bonds, so a formally empty shell has one too.", "What a shell has below the lowest energy that is counted, as in the 2s bands of N, O and F, is left out, so its count can be short.", "Energies are from the Fermi level, and states are counted down to −12 eV, or −17 for Ba 5p. A shell may have gaps between its marks, so its centre is a mean and needn't be a level. Weight in a distant band can pull a mark far out, and the centre too.", "Densities of states are of both spins, and are converged to about 5%, except beside narrow peaks and in dips. Those at the Fermi level are averaged over about 0.1 eV, so beside a steep edge they take in its tail.", "The rest of the states lies in shells that aren't named, such as most elements' outer s, or in no orbital, as between the atoms. Most metals' empty p shells aren't projected on, so their neighbours' counts and shares take in part of that weight.", "The empty d shell of Ba is projected on for the shares, and not for the counts.", "The d shells of Ba and Lu are wide enough to take in part of the neighbours' states, so their weight in the filled states and at the Fermi level can be too high.", "r²SCAN puts Lu's filled 4f levels too high, so their centre is too shallow.", "These states are calculated without spin–orbit coupling, which would split Ba 5p and Lu 4f.", "The remaining notes are on the crystal's structure and ground state.", "Without a U, r²SCAN can turn an insulating oxide or halide with moments into a metal.", "r²SCAN can give a metal moments that are too large, or that the real one lacks, and can choose the wrong order."], "caution": "The crystal's structure or ground state is in some doubt; see the notes after the results.", "values": {"filled_shells": {"Ba 5p": {"electrons_per_atom": 5.9, "centre_eV": -10.74, "lower_mark_eV": -11.0, "upper_mark_eV": -10.1}, "Lu 5d": {"electrons_per_atom": 1.5, "centre_eV": -2.29, "lower_mark_eV": -5.6, "upper_mark_eV": -1.3}, "Lu 4f": {"electrons_per_atom": 13.9, "centre_eV": -2.18, "lower_mark_eV": -2.6, "upper_mark_eV": -1.4}, "O 2p": {"electrons_per_atom": 5.0, "centre_eV": -1.49, "lower_mark_eV": -2.9, "upper_mark_eV": -0.4}}, "states_at_the_fermi_level_per_eV_per_atom": 0.33, "mean_states_per_eV_per_atom_in_ranges_from_the_fermi_level": {"−1.5 to 0 eV": 1.25, "−0.3 to 0 eV": 0.75, "0 to 0.3 eV": 0.32, "0 to 1.5 eV": 0.11}, "shares_at_the_fermi_level_percent": {"O 2p": 84, "Lu 4f": 10, "Lu 5d": 1, "Ba 5d": 1, "the rest": 3}, "states_at_the_fermi_level_per_eV_per_atom_of_its_element": {"Ba 5d": 0.016, "Lu 5d": 0.03, "Lu 4f": 0.2, "O 2p": 0.48}}, "structure": {"cell": {"a": 4.283, "c": 21.842}, "sites": [["Ba", "2a", 0, 0, 0], ["Ba", "4e", 0, 0, 0.1843], ["Lu", "4e", 0, 0, 0.4019], ["O", "2b", 0, 0, 0.5], ["O", "4e", 0, 0, 0.3031], ["O", "8g", 0, 0.5, 0.0976]], "relaxed_in": "r²SCAN", "starting_structure": "a calculated one from the Alexandria database"}, "ground_state": {"method": "r²SCAN", "program": "our DFT code", "energy_above_hull_meV_per_atom": 71, "magnetic_order": "ferromagnetic", "kind_of_order_is_decided_in_this_method": false}, "notes_on_the_results": {"notes": ["Within 1.5 eV of the Fermi level the density of states, per eV and atom and averaged over about 0.1 eV, is highest (1.77) at −0.70 eV. It stays above half of that from −2.88 to −0.23 eV. Within 1.5 eV of the Fermi level it is lowest (0.000) at the upper end of that range.", "The remaining notes are on the crystal's structure and ground state.", "The magnetic order is undecided, since the lowest states are too close to rank with confidence.", "Its largest moments lie on anions, and r²SCAN could have missed a gap that needs a distortion, or an order of the orbitals or charges."]}, "run_times": {"this_property": ["Our DFT code, r²SCAN single point with density of states, 2 runs (12 atoms, 9×9×9 k-mesh, 16×16×16 k-mesh for the density of states, spin-polarised): 92 to 97 s each on 16 vCPUs (AMD EPYC).", "Of these, the runs added for the analysis of the shells (methods run: r²SCAN) used 26 vCPU-minutes.", "Of these, the runs added for the analysis of the Fermi level (methods run: r²SCAN) used 25 vCPU-minutes.", "A calculation may also rest on runs that weren't added for it."]}}